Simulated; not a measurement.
{"formula": "Y2MgGe2", "space_group": "P4/mbm", "property": "electric field gradients and quadrupole couplings", "method": {"name": "r²SCAN", "program": "dft", "known_error": "In our tests on 74 crystals, 83 quadrupole couplings of various elements lay typically 10% from the measured ones, and within 25% four times in five, though small ones can be far off."}, "notes": ["The gradients are for atoms at rest. Vzz is the tensor's principal value of largest size. A coupling is the size of eQVzz/h, for the isotope's tabulated quadrupole moment Q (Stone, IAEA, INDC(NDS)-0833, 2021)."], "caution": "Some of these results are doubtful; see the notes after them.", "structure": {"cell": {"a": 7.264, "c": 4.242}, "sites": [["Y", "4g", 0.178, 0.678, 0], ["Mg", "2b", 0, 0, 0.5], ["Ge", "4h", 0.3775, 0.8775, 0.5]], "relaxed_in": "r²SCAN", "starting_structure": "a calculated one from the Materials Project"}, "values": {"sites": {"Y": {"Vzz_1e21_V_per_m2": 2.73, "asymmetry": 0.98}, "Mg": {"Vzz_1e21_V_per_m2": -0.42, "asymmetry": 0.0, "Vzz_axis": "along c", "isotope": "25Mg", "quadrupole_coupling_size_MHz": 2.0, "highest_NQR_line_MHz": 0.601}, "Ge": {"Vzz_1e21_V_per_m2": 9.57, "asymmetry": 0.85, "isotope": "73Ge", "quadrupole_coupling_size_MHz": 45.3, "highest_NQR_line_MHz": 7.09}}}, "ground_state": {"method": "r²SCAN", "program": "dft", "energy_above_hull_meV_per_atom": 0, "magnetic_order": "none"}, "notes_on_the_results": {"notes": ["At Y and Ge, a coarser mesh of k-points may change the gradient by up to a quarter, or by 0.04 × 10²¹ V/m² where it is small.", "Where the asymmetry is near 1, Vzz's sign and axis say little."]}, "run_times": {"this_property": ["r²SCAN single point with electric field gradients, 2 runs (10 atoms): 7 s (882 k-points) and 15 s (1,664 k-points) on 16 vCPUs."]}}